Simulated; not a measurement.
{"material": "amorphous As₁₄Se₅₉Te₂₇", "family": "infrared chalcogenide glasses", "design": {"base": "Se", "second": "As", "second_percent": 14, "third": "Te", "third_percent": 27, "fourth": null, "fourth_percent": 0}, "nominal_atomic_percent": {"As": 14.0, "Se": 59.0, "Te": 27.0}, "method": "One cell of this glass. A learned potential (a NEP) made a melt of about 100 atoms at 1400 K. The DFT code then cooled it on r²SCAN+rVV10's own forces, from 1200 to 300 K at 14 K/ps under 0.3 GPa, at Γ, with large-core PAW datasets, a cutoff of 300 eV, a smearing of 0.15 eV, steps of 10 fs and a loose convergence of the electrons. It then relaxed the atoms and the volume at 0 K, with its usual datasets. One cell's values scatter about the glass's. The load was chosen to bring six trial glasses near their measured densities when a learned potential cooled them. So fast a quench leaves more disorder than a real glass has, and the composition may really crystallise or unmix. The DFT code calculated the cells in r²SCAN+rVV10 at Γ, without spin. A cell counts as relaxed if no force is over 0.15 eV/Å. A learned potential proposes how the ions follow a strain or a field, and directions in which it slides are pinned. That can leave one cell's modulus a fifth too high. The moduli are Voigt's averages, an upper bound. Neighbours are counted within 0.4 Å of the sum of their covalent radii but not across four-membered rings, and their means are over the atoms. The mean bond length averages each kind of bond's median. The formation energy is from the elements' crystals, in the same build and at the same cutoff but on their own k-meshes, with no correction. The electrons' responses are plain r²SCAN's. ε∞ and the Born charges are by perturbation theory, on a shifted 2×2×2 mesh. The spectrum is the DFT code's, of independent electrons on a 2×2×2 mesh, with the empty bands raised by HSE06's shift. Tauc's line is fitted where α is 100,000 to 400,000 per cm. The index is at 1550 nm, from that spectrum alone. The index leaves out the defects' absorption, below the Tauc gap or under 0.25 eV in r²SCAN. From that cut up to the foot of the range of Tauc's fit, or to 0.2 eV above the cut if that is higher, ε₂ is capped by a curve of Tauc's form, (1 − cut/E)², which is scaled to meet the spectrum there, so that ε₂ falls to zero with no step. That shape is a choice. The cut, and the share of ε₂ that the cap keeps, are the whole glass's. A nearly gapless cell's index can be a fifth from the others'. In plain r²SCAN this cell's gap is 0.97 eV at Γ, but 0.83 eV on the spectrum's mesh, so a gap at Γ overstates its band gap.", "check_against_measurements": "None of these values has been checked against measurements.", "atoms_in_the_cell": {"As": 14, "Se": 59, "Te": 27}, "density_g_per_cm3": 4.754, "youngs_modulus_gpa": null, "mean_coordination": 2.16, "mean_bond_length_angstrom": 2.488, "formation_energy_ev_per_atom": 0.054, "static_dielectric_constant": 13.627, "refractive_index": 3.095, "tauc_gap_ev": 1.134, "bulk_modulus_gpa": null, "shear_modulus_gpa": null, "electronic_dielectric_constant": 9.649, "hse06_gap_between_levels_at_gamma_ev": 1.443, "failures": [], "structure_relaxed_by_dft": {"cubic_cell_side_angstrom": 14.732, "positions_angstrom": {"As": [[12.885, 14.674, 7.884], [2.084, 9.417, 10.391], [8.255, 4.475, 1.973], [6.565, 14.636, 9.511], [11.75, 7.472, 12.418], [3.315, 6.11, 0.64], [3.419, 14.068, 2.655], [7.299, 7.688, 5.629], [3.424, 10.271, 6.765], [3.28, 10.278, 2.421], [5.309, 12.492, 12.172], [13.341, 5.627, 5.614], [10.116, 9.039, 0.764], [2.371, 4.286, 8.789]], "Se": [[9.591, 14.136, 12.955], [3.888, 5.946, 4.104], [8.954, 7.964, 9.3], [6.754, 14.498, 1.391], [12.452, 11.1, 12.231], [12.6, 4.421, 0.616], [0.079, 0.453, 9.298], [9.103, 12.599, 11.299], [7.915, 6.82, 2.424], [6.86, 10.397, 2.755], [9.077, 0.048, 1.675], [4.657, 7.275, 2.308], [0.228, 4.17, 9.892], [14.119, 12.927, 6.692], [1.935, 12.281, 2.135], [6.84, 9.174, 12.286], [13.277, 4.403, 2.929], [13.276, 6.598, 7.821], [10.513, 11.602, 7.943], [5.654, 10.605, 10.736], [3.474, 7.605, 13.504], [12.937, 1.706, 6.263], [6.357, 0.809, 14.054], [9.671, 11.912, 3.509], [7.173, 13.405, 7.499], [1.426, 2.127, 1.86], [9.478, 10.346, 6.306], [1.622, 10.712, 8.355], [0.024, 2.163, 13.225], [10.199, 10.589, 11.956], [0.925, 4.172, 2.901], [13.44, 7.755, 4.393], [5.91, 9.55, 4.763], [9.748, 4.063, 12.567], [11.213, 2.478, 0.747], [13.468, 13.03, 4.468], [1.961, 3.49, 13.218], [3.396, 11.741, 13.443], [5.28, 2.771, 0.043], [7.055, 3.487, 3.849], [4.471, 7.118, 8.236], [13.28, 11.703, 10.022], [4.648, 13.157, 4.556], [1.606, 9.452, 0.912], [5.304, 10.233, 0.951], [14.698, 8.295, 10.567], [6.057, 6.031, 6.855], [6.726, 4.613, 0.078], [1.692, 3.082, 6.838], [9.075, 2.03, 6.413], [13.441, 7.504, 14.149], [9.791, 7.332, 13.825], [9.785, 12.587, 1.221], [9.889, 6.056, 6.969], [4.444, 5.943, 12.137], [2.222, 8.988, 5.141], [11.04, 4.87, 5.294], [1.623, 0.592, 3.673], [2.986, 12.595, 6.122]], "Te": [[8.783, 3.688, 10.275], [3.039, 1.647, 11.595], [7.142, 0.508, 5.73], [1.12, 7.043, 1.723], [13.346, 13.757, 14.692], [6.722, 7.057, 10.972], [1.128, 14.611, 13.902], [12.582, 0.741, 1.957], [11.36, 5.219, 8.904], [7.547, 9.319, 7.778], [2.13, 6.529, 7.423], [12.271, 9.812, 8.667], [10.219, 1.291, 9.553], [1.977, 0.699, 7.628], [5.802, 2.195, 8.511], [4.562, 3.602, 3.441], [1.446, 11.632, 11.798], [12.193, 4.816, 12.195], [10.359, 7.5, 2.866], [10.912, 0.603, 5.239], [4.125, 13.646, 10.119], [5.587, 2.765, 11.227], [0.749, 5.957, 11.592], [14.51, 9.261, 6.163], [11.95, 10.975, 4.081], [12.685, 9.623, 0.583], [11.549, 0.704, 11.817]]}}, "notes_on_the_results": {"why_null": "Values of youngs_modulus_gpa, bulk_modulus_gpa and shear_modulus_gpa that aren't known to be sound are left out."}, "run_times": ["melt and quench on a learned NEP in LAMMPS, and an anneal on PET-MAD-S 1.6, of which only 4 hot melts are used here, 6 runs (100 atoms): 1,112 to 1,194 s each on 4 vCPUs (AMD EPYC).", "r²SCAN+rVV10 dynamics in the DFT code, for one of a quench's four stages, 16 runs (100 atoms): 191 to 262 s each on one H100.", "r²SCAN+rVV10 relaxation, 4 runs (100 atoms): 263 to 626 s each on 8 vCPUs (Intel Xeon).", "r²SCAN optical spectrum and HSE06 levels in the DFT code, 4 runs (100 atoms): 149 to 152 s each on 16 vCPUs (AMD EPYC).", "r²SCAN+rVV10 elastic constants in the DFT code, with the ions' moves proposed by the learned potential PET-MAD-S 1.6, 4 runs (100 atoms): 198 to 487 s each on 16 vCPUs (AMD EPYC, Intel Xeon).", "r²SCAN response to a field in the DFT code, 4 runs (100 atoms): 21 to 40 s each on one H100.", "r²SCAN+rVV10 force constants in the DFT code, along moves proposed by the learned potential PET-MAD-S 1.6, 4 runs (100 atoms): 133 to 285 s each on 16 vCPUs (AMD EPYC)."]}